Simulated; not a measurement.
{"formula": "Sc3Pd2Zn7", "space_group": "R-3m", "property": "optical response and colour of a metal", "method": {"name": "r²SCAN", "program": "dft", "known_error": "In our tests on 21 metals, its reflectance near 633 nm missed the measured one by 4 percentage points in the median, but by 19 to 28 in copper, TiN and AuAl₂, and in an earlier test by 38 in VN."}, "notes": ["The spectrum is that of independent particles, without local fields or spin–orbit coupling. The free electrons' damping isn't calculated, but taken as 0.1 eV. The transitions between bands are smeared by 0.1 eV, and their lifetimes, which would smooth peaks and dips, are left out.", "A reflectance is a flat surface's at normal incidence, and the colour is that of its mirror reflection in daylight. They and ε are means over polarisations. The film is free-standing and has that mean ε, and the sunlight is AM1.5G. The sphere is far smaller than the wavelength, and a value for a range is a mean over photon energy. The dip is the lowest clear local minimum from 390 to 750 nm, and its place is only rough.", "The lowest plasmon is taken as the first energy at which ε₁ rises through zero with an ε₂ under 2, or under 5 if that zero is sharp. The strongest peak of energy loss can lie far higher. Over 8 eV ε₁ often grazes zero, so the plasmon can be many eV wide, and another zero could have counted. Its energy hasn't been tested against measurement."], "structure": {"cell": {"a": 5.16, "c": 25.393}, "sites": [["Sc", "3a", 0, 0, 0], ["Sc", "6c", 0, 0, 0.1453], ["Pd", "6c", 0, 0, 0.3344], ["Zn", "3b", 0, 0, 0.5], ["Zn", "18h", 0.1643, 0.8357, 0.2493]], "relaxed_in": "r²SCAN", "starting_structure": "a calculated one from the Alexandria database"}, "values": {"unscreened_plasma_energy_of_free_electrons_eV": 4.31, "least_unscreened_plasma_energy_over_polarisations_eV": 4.23, "polarisation_of_plasmon_and_onset": "none, as they are those of the mean ε", "lowest_plasmon_eV": 12.25, "interband_onset_eV": null, "reflectance_percent": {"450 nm": 42, "550 nm": 44, "633 nm": 57, "650 nm": 61}, "permittivity_at_633_nm": {"ε1": -5.8, "ε2": 7.8}, "dip_in_reflectance": {"wavelength_nm": 480, "reflectance_percent": 41}, "interband_ε2": {"0.5 eV": 117, "0.75 eV": 60, "1 eV": 34, "1.25 eV": 18, "1.5 eV": 12, "2 eV": 7.6, "3 eV": 12, "5 eV": 7.1}, "plasmonic_quality_−ε1/ε2_at_633_nm": 0.74, "colour_CIELAB": {"L*": 73, "a*": 8, "b*": 4, "C*": 9}, "sunlight_absorbed_by_an_opaque_piece_percent": 34, "daylight_through_a_10_nm_film_percent": 44, "width_of_hyperbolic_range_eV": 0.0, "absorption_of_a_small_sphere_in_water_um2_per_um3": {"400 to 700 nm": 24, "700 to 1350 nm": 4.4}, "mean_interband_ε2_from_800_to_2500_nm": 41}, "ground_state": {"method": "r²SCAN", "program": "dft", "energy_above_hull_meV_per_atom": 54, "magnetic_order": "none"}, "notes_on_the_results": {"notes": ["The free electrons' plasma energy is 4.31 eV (4.2 across c and 4.5 along c). The mean ε₁ first rises through zero at 2.41 eV, but with an ε₂ of 9.5 that is too damped to count as a plasmon. The lowest zero that is sharp, or has little loss, is the plasmon at 12.25 eV.", "Up to 8 eV, the mean ε₂ of the transitions between bands has a local peak of 12 at 2.9 eV. It is already over 1 at 0.3 eV, the lowest energy that is looked at, so no onset is given. A clear window, in which it stays under 1 just above the plasmon, is looked for only where the plasmon lies under 5 eV.", "At 633 nm, by axis, ε is −4.0 + 7.1i across c and −9.3 + 9.2i along c. Depending on the polarisation, it reflects 52% across c and 67% along c, a contrast of 15 points.", "The absorption of a small sphere of it in water has no strong, clear peak between 0.5 and 5 eV, but rises to 74 μm² per μm³ by 5 eV. The sphere's plasmon needs ε₁ near −3.5 and a small ε₂.", "From 2.27 eV to 2.70 eV, ε₁ is negative for one polarisation and positive for another, and that is the widest of several such stretches. But to count as hyperbolic it has to be larger in size than ε₂ in both, and no such range is 0.05 eV wide. Within that stretch it comes nearest at 2.53 eV, where ε is 2.0 + 10i across c and −1.9 + 9.2i along c."]}, "run_times": {"this_property": ["r²SCAN single point with independent-particle optics (12 atoms, 338 k-points, 169-point k-mesh for the optics, 164 bands, k·p interpolation between the k-points): 1.8 min on 4 vCPUs (AMD EPYC)."]}}